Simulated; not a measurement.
{"formula": "AgGeSiP3", "space_group": "Cm", "property": "point defect", "of": {"defect": "P vacancy", "site": ["P", "2a", 0.5033, 0, 0.2928]}, "method": {"name": "HSE06 supercell at one k-point, with the atoms held where r²SCAN left them after a search in PBEsol, and corrected for its size", "program": "VASP 6.6.1, with our DFT code for the band gap and the permittivities, and pydefect 0.10.1 for the correction", "known_error": "Seven anion vacancies' levels were 0.5 eV from measured ones on average; those tests had no host whose gap r²SCAN closes."}, "notes": ["A shallow level's depth isn't the hybrid's own, since the model takes its mass and permittivity from the study in r²SCAN."], "caution": "Some of these results are doubtful; see the notes after them.", "structure": {"cell": {"a": 12.743, "b": 3.753, "c": 5.608, "beta": 115.89}, "sites": [["Ag", "2a", 0, 0, 0], ["Ge", "2a", 0.3336, 0, 0.3368], ["Si", "2a", 0.6635, 0, 0.665], ["P", "2a", 0.1735, 0, 0.9139], ["P", "2a", 0.5033, 0, 0.2928], ["P", "2a", 0.8218, 0, 0.5803]], "relaxed_in": "r²SCAN", "starting_structure": "a calculated one from the Open Quantum Materials Database"}, "values": {"host_band_gap_eV": 0.31, "stable_charges": [0, -1], "transition_levels": [{"charges": "0/-1", "above_valence_band_eV": 0.04, "below_conduction_band_eV": 0.27, "kind": "shallow acceptor"}]}, "ground_state": {"method": "r²SCAN", "program": "our DFT code", "energy_above_hull_meV_per_atom": 22, "magnetic_order": "none"}, "notes_on_the_results": {"notes": ["Charges from +3 to −3 were calculated, in a supercell of 54 atoms whose images lie 11.3 Å apart. There, at one mean-value k-point, away from Γ, VASP relaxed 17 defect structures with PBEsol, and then, with r²SCAN, the best at each charge that the defect held. A relaxation stops, often at its first step in the second functional, once it is predicted to gain under 4 meV more in the first or 8 meV in the second, and that gain is counted. One that runs out of steps may have up to 50 meV left. The size correction (after Kumagai and Oba) uses a static permittivity of 12.0 to 12.7 by axis, from our DFT code's perturbation theory with r²SCAN. That functional gives this crystal next to no gap, so the permittivity is a rough one, from a coarse k-mesh that avoids the points of high symmetry, and with the response to a field in HSE06. Of three sites it is on the one that is lowest at a charge of +3, by 1.01 and 1.13 eV in PBEsol. Its other charges were started only there, and on another site its levels may differ.", "VASP then ran HSE06 on three of the defect's structures and on the perfect cell, with the atoms held. Those are the states that were stable in r²SCAN or might become so, and the hybrid hasn't tested any other charge. The valence-band top is the perfect cell's highest level, moved by r²SCAN's step from its k-point to the true top, and the gap of 0.3 eV is HSE06's by our DFT code.", "As the Fermi level rises through the gap, the defect's charge goes from 0 to −1. (0/−1) is shallow: no deeper state of its hole was found, and a hydrogen-like model with a calculated band mass of 0.51 free-electron masses binds it by roughly 0.045 eV. No positive state was found to be stable in the gap.", "Counting from the valence-band top, the study from r²SCAN's energies, in the same gap, has (0/−1) shallow, about 0.045 eV from the valence-band top by a hydrogen-like model.", "At a charge of −1, one Ag atom nearby moves 1.1 Å towards the site, and then has 3 P at 2.56 to 3.06 Å, 1 Si at 2.64 Å, 1 Ge at 2.71 Å and 1 Ag at 3.02 Å.", "In HSE06 some of the charge is in a band at a charge of 0, so that state is left out.", "These further numbers aren't settled. A state at a charge of 0 isn't counted, since some of the charge is in a band. If it is counted, then by HSE06's own states, at 0, −1 and −3, (0/−1) lies 0.25 eV inside the valence band. The energy of so spread a hole depends on the cell. At its one k-point, the perfect crystal's highest filled level lies 0.47 eV below the valence-band top, and the hole gains up to 0.12 eV by exchange with itself.", "With so narrow a gap in r²SCAN the bands are far from parabolic, so the band mass is rough, and so is a shallow level's depth. Only the nearest neighbours are listed, so longer bonds may be left out.", "In r²SCAN the crystal's bands meet or nearly do, so its step to the valence-band top is rough.", "The remaining notes are on the crystal's structure and ground state.", "The ground state's bands, in r²SCAN, touch or overlap only slightly, and that functional can close a real gap."]}, "run_times": {"this_property": ["Our DFT code, r²SCAN single point (6 atoms, 72 k-points): 7 s on 4 vCPUs (Intel Xeon Platinum 8375C).", "Our DFT code, HSE06 single point with band energies, 2 runs (6 atoms, 135 k-points): 49 s (bands at 5 k-points) and 71 s (bands at 4 k-points) on 16 vCPUs (AMD EPYC).", "Our DFT code, r²SCAN single point with band energies (6 atoms, 144 k-points, bands at 4 k-points): 8 s on 4 vCPUs (Intel Xeon 6975P-C).", "Our DFT code, r²SCAN DFPT permittivity and Born charges with their ground state (6 atoms, 72 k-points): 14 s on one H100 GPU.", "Our DFT code, HSE06 DFPT permittivity and Born charges with their ground state (6 atoms, 72 k-points): 8.4 min on 16 vCPUs (Intel Xeon 6975P-C).", "Our DFT code, r²SCAN DFPT Γ-point phonons with their ground state (6 atoms, 72 k-points): 19 min on 4 vCPUs (Intel Xeon Platinum 8259CL).", "pydefect, finite-size charge corrections, 19 runs: 2 to 3 s each on 4 vCPUs, summing to 46 s.", "Its runs, timed or not, include those on the perfect crystal, and the semilocal search for the defect's structures."]}}